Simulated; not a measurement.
{"defect": "Si in place of Al", "place": "0.5 Å into the amorphous Al₂O₃ from interface 1, amorphous InGaZn₄O₇ under amorphous Al₂O₃", "stack": "amorphous Al₂O₃ on amorphous InGaZn₄O₇", "series": ["Si on the Al site of amorphous Al₂O₃ in a stack of amorphous Al₂O₃ on amorphous InGaZn₄O₇, by its depth at interface 1, amorphous InGaZn₄O₇ under amorphous Al₂O₃"], "model": "The clean cell has 273 atoms and is 11.0 × 11.0 Å in the plane. It repeats 14 Å of amorphous InGaZn₄O₇ and 11 Å of amorphous Al₂O₃, with no vacuum. The periodic stack has 14 Å of amorphous InGaZn₄O₇ and 11 Å of amorphous Al₂O₃, with two abrupt interfaces and no hydrogen. Both glasses were melted and quenched together, with walls to keep their cations from mixing, on the learned potential NEP89, and then annealed on the learned potential PET-MAD, while a restraint kept the layers from polarising along the normal. This one was chosen from 10 that r²SCAN relaxed, by their energies, gaps, built-in fields and odd coordinations. r²SCAN aged it by keeping whichever of 490 local disturbances lowered it, and relaxed its atoms and its period at a fixed area. The disorder of so small a cell leaves a built-in field of about 0.6 V/nm in the amorphous Al₂O₃, in r²SCAN. It is one model of many possible local structures.", "method": "Plane-wave PAW DFT in our DFT code, with waves that fade out about a cutoff of 510 eV and end at 561, the one k-point (¼, ¼, ¼) and 0.01 eV of Gaussian smearing. The meta-GGA r²SCAN and the screened hybrid HSE06 each relaxed all the atoms, at a fixed lattice. The learned potential PET-MAD, which knows no charge, relaxed 42 starts near this site and proposed 14 forms. Rough neutral single points, and then the relaxed states' orbitals, suggested which charges could be stable with the Fermi level between about -0.1 and 4.1 eV on HSE06's scale below. No charge past ±4 was tried, nor past ±2 in a cell that differs from the clean one only by an O atom or an added H. r²SCAN relaxed the likeliest forms, and some that were built by rule, with the charge +1 or 0. In each charge that it held, it also relaxed any new form among the lowest two that another learned potential found from those forms and 32 or more distortions. That search had two rounds, whose starts and forms are counted together, repeats included. The second had more and other distortions, and handed up to twice as many forms to r²SCAN. HSE06 relaxed the lowest of them and further starts, with the charge +1 or 0. Each charge's lowest state was then solved again, in every functional, with a free spin and a search for lower electronic states. A charge counts only if it stays at the defect. Its periodic images are removed by this study's own solution of Komsa and Pasquarello's model, with a Gaussian charge and a fitted dipole between layers of calculated permittivity, lined up at the far atoms. As a check, HSE06 relaxed each state again in a cell of twice the area, without that search. A layer's band edges are calculated apart, in the same functional on a k-mesh, and lined up by the potential at its inner atoms. They are the bulk material's, and lack a thin layer's confinement, though a monolayer's are those of the lone sheet. A crystal's have r²SCAN's shift from spin–orbit coupling, which nothing else has, and a glass's lie in the tails of its bands. No energy has vibrations or temperature.", "known_errors": "Against 10 measured levels of dangling bonds at Si and SiC under SiO₂, HSE06 was 0.58 eV off on average (28% of the gap). That failed our check, as it did no better between like cases than predicting no change. On Si its +1/0 levels were on average 0.31 eV too low (28%), and its 0/−1 levels 0.13 eV too high (12%). On SiC those of a C adatom over a second-layer C, which may not be the measured centre, were 2.01 eV too high (62%). Against 46 measured levels of main-group defects in bulk crystals, placed in the middle of such stacks' channels, HSE06 gave a value for 43, and was 0.13 eV off on average (7% of the gap). That missed our marks, but beat predicting no change between like cases. Against 24 measured levels of transition metals placed likewise, HSE06 was 0.18 eV off on average (13% of the gap). That passed our check. Against 9 measured levels in insulators, which are less surely assigned, HSE06 gave a value for 7, and was 0.54 eV off on average (8% of the insulator's calculated gap), mostly too low. That missed our marks, but beat predicting no change between like cases. Against 36 measured valence offsets at insulators, HSE06 was 0.73 eV off on average (36% of their size), mostly too low. That missed our marks, but beat predicting no change between like cases. HSE06's isotropic hyperfine couplings were a median of 22% from 9 measured ones. That missed our marks, but beat predicting no change between like cases. A 4×4 k-mesh moved r²SCAN's formation energies of seven defects by up to 0.03 eV (about 1%) in a stack on Si that is 12 Å wide, and a Si vacancy's by 0.18 eV (about 5%) in one of 11 Å. The search for forms had one round unless the method says two, and it can miss a lower one, above all in a glass. After one round, a harder search put some charge over 0.1 eV lower in r²SCAN in 18 of 70 random defects, by 0.55 eV on average (19% of those formation energies) and up to 1.3. After two, a third round did so in 8 of 50 others, by 0.47 eV on average (23% of those formation energies) and up to 1.0. A state with fewer than two unpaired electrons had our DFT code's light search for lower electronic states, and its standard one lowered none of 180 such states. In 139 defects, VASP's r²SCAN levels on the same structures differed by 0.02 eV on average (0.8% of the first layer's HSE06 gap).", "notes": ["None of the other charges that were tried gave HSE06 a deep level in that range. This cell can't show a shallow level.", "The defect may have further levels in its own layer's wider gap, since a charge whose orbital lies in the bands of amorphous InGaZn₄O₇ can't be kept on it here.", "In HSE06 the valence band of amorphous Al₂O₃ reaches into the gap of amorphous InGaZn₄O₇, to 0.12 eV, so a level or a Fermi level under that lies in that band."], "conventions": "Edges, levels and orbitals count from each functional's own valence edge of amorphous InGaZn₄O₇, where that layer comes nearest to the defect. A formation energy has the Fermi level there, and exchanges atoms with Si and fcc Al. A solid element has its r²SCAN structure, a dense k-mesh, and no spin unless it's Cr, Mn, Fe, Co or Ni. A hybrid's energy for a metal is a doubtful zero, as the program often warned there of an unstable state, and its search lowered Co and Ni by 0.1 to 0.3 eV an atom. Atoms keep their numbers in the clean stack. The near atoms' places count from the defect's centre, with z across the layers. Each is at its periodic image nearest that, so a bond may cross the cell's edge. An IAO charge is an atom's charge in our DFT code's intrinsic atomic orbitals.", "the_site_in_the_clean_stack_in_HSE06": {"atoms": [{"atom": "Al146", "bonds_angstrom": ["O 1.779", "O 1.802", "O 1.892", "O 1.967", "O 2.028"], "iao_charge": 1.25}]}, "band_edges_eV": {"HSE06": {"amorphous InGaZn₄O₇": {"valence": 0.0, "conduction": 2.47}, "amorphous Al₂O₃": {"valence": 0.12, "conduction": 5.56}}, "HISS": {"amorphous InGaZn₄O₇": {"valence": 0.0, "conduction": 3.4}, "amorphous Al₂O₃": {"valence": 0.03, "conduction": 6.54}}, "TASK": {"amorphous InGaZn₄O₇": {"valence": 0.0, "conduction": 2.25}, "amorphous Al₂O₃": {"valence": -0.01, "conduction": 6.1}}, "r²SCAN": {"amorphous InGaZn₄O₇": {"valence": 0.0, "conduction": 1.32}, "amorphous Al₂O₃": {"valence": 0.07, "conduction": 4.45}}}, "lowest held charges as the Fermi level rises through the gap of amorphous InGaZn₄O₇": {"HSE06": ["+1"], "HISS": ["+1"], "TASK": ["+1"], "r²SCAN": ["+1"]}, "charge_states": [{"charge": "+1", "formation_energy_eV": {"HSE06": -1.43, "HISS": -1.98, "r²SCAN": -0.37}, "in_HSE06": {"net_spin_moment_mu_B": 0, "atoms": [{"atom": "Si274", "bonds_angstrom": {"O255": 1.638, "O245": 1.644, "O101": 1.663, "O269": 1.682}, "bond_angles_degrees": [90.2, 100.7, 104.2, 116.0, 118.7, 123.8], "iao_charge": 1.75}, {"atom": "Ga3", "bonds_angstrom": {"O259": 1.825, "O102": 1.848, "O88": 1.878, "O140": 1.911}, "bond_angles_degrees": [86.2, 93.1, 105.1, 112.8, 115.8, 135.6], "iao_charge": 0.96, "iao_charge_in_the_clean_stack": 0.97}, {"atom": "O77", "bonds_angstrom": {"Ga4": 1.859, "Ga9": 1.863, "Zn38": 2.178}, "bond_angles_degrees": [100.1, 107.5, 128.2], "iao_charge": -0.87, "iao_charge_in_the_clean_stack": -0.79}, {"atom": "Ga9", "bonds_angstrom": {"O247": 1.782, "O258": 1.804, "O77": 1.863, "O237": 1.921}, "bond_angles_degrees": [94.5, 102.7, 106.4, 110.7, 118.5, 123.5], "iao_charge": 1.06, "iao_charge_in_the_clean_stack": 1.06}, {"atom": "O104", "bonds_angstrom": {"Al186": 1.716, "Zn38": 1.841, "Zn24": 2.054}, "bond_angles_degrees": [95.8, 119.8, 142.9], "iao_charge": -1.13, "iao_charge_in_the_clean_stack": -1.06}, {"atom": "Zn34", "bonds_angstrom": {"O203": 1.955, "O255": 2.034, "O215": 2.075, "O143": 2.181}, "bond_angles_degrees": [90.0, 92.9, 99.2, 116.5, 117.2, 133.7], "iao_charge": 1.54, "iao_charge_in_the_clean_stack": 1.54}, {"atom": "O222", "bonds_angstrom": {"Al162": 1.761, "Al144": 1.83, "Al168": 2.065}, "bond_angles_degrees": [94.1, 123.7, 124.8], "iao_charge": -0.92, "iao_charge_in_the_clean_stack": -0.95}, {"atom": "Zn38", "bonds_angstrom": {"O104": 1.841, "O118": 1.923, "O102": 1.971, "O77": 2.178}, "bond_angles_degrees": [81.6, 88.6, 92.7, 111.2, 114.7, 148.7], "iao_charge": 1.51, "iao_charge_in_the_clean_stack": 1.51}], "new_bonds_angstrom": {"In14–O249": 2.49, "Zn34–O143": 2.18, "Zn38–O77": 2.18, "O87–Al192": 2.07, "O101–Si274": 1.66, "O245–Si274": 1.64, "O255–Si274": 1.64, "O269–Si274": 1.68}, "broken_bonds_angstrom": {"Ga3–O77": 2.41, "Ga9–O104": 2.73, "Zn34–O222": 2.45, "Zn38–O269": 3.13, "O101–Al144": 2.31, "Al149–O257": 2.45}, "largest_move_of_a_host_atom_angstrom": {"within 5 Å": 0.69, "beyond": 0.37}, "included_correction_for_periodic_images_eV": 0.09, "near_atoms_angstrom": {"Si274": [0.0, 0.0, 0.0], "O255": [0.52, -1.52, -0.3], "O245": [0.92, 1.27, -0.51], "O101": [-0.28, -0.09, 1.64], "O269": [-1.58, 0.51, -0.25], "Al192": [-2.1, 0.6, 1.5], "O228": [2.17, -0.62, 1.51], "Al144": [0.99, -2.01, 1.72], "Al163": [0.72, 2.83, 0.4], "O78": [-0.51, -0.51, -3.0], "Zn48": [-2.03, 2.3, -0.98], "Al149": [1.34, 0.12, 2.95], "O104": [-2.37, -2.27, -0.06], "O257": [1.06, 2.38, 2.02], "Zn61": [2.65, 1.61, -1.61], "O273": [-0.56, -2.99, 1.73], "Zn34": [2.04, -2.78, -0.8], "Zn24": [-0.74, -3.47, -0.42], "Al186": [-2.28, -2.36, 1.65], "Zn38": [-3.86, -1.54, -0.86], "O222": [2.48, -3.06, 1.59], "Al168": [3.78, -1.47, 1.46], "O143": [1.62, -2.99, -2.93], "O203": [0.97, -4.38, -0.44], "O215": [3.95, -2.19, -0.27], "O237": [-1.52, -3.62, -2.47], "O102": [-3.6, -1.36, -2.81], "O118": [-5.15, -0.12, -0.95], "O247": [-2.07, -4.95, -0.16], "Ga9": [-3.02, -4.44, -1.58], "Al162": [2.75, -4.5, 2.58], "O77": [-4.62, -3.49, -1.47], "O259": [4.49, -2.39, -3.2], "Ga4": [4.9, -3.86, -0.42], "Ga3": [-4.75, -2.52, -3.67], "O258": [-3.51, 5.04, -2.43], "O88": [-4.39, -1.78, -5.36], "O140": [-4.59, -4.22, -4.52]}}, "change of HSE06's formation energy in a cell of twice the area, eV": -0.01, "higher_forms_without_the_electronic_search": {"HSE06": [{"eV_higher": 0.08, "net_spin_moment_mu_B": 0, "new_bonds_angstrom": {"Zn38–O77": 2.23, "O78–Si274": 1.94, "O87–Al192": 2.14, "O101–Si274": 1.78, "O245–Si274": 1.68, "O255–Si274": 1.7, "O269–Si274": 1.73}, "broken_bonds_angstrom": {"Ga9–O104": 2.59, "Zn38–O269": 2.97}}], "r²SCAN": [{"eV_higher": 0.03, "net_spin_moment_mu_B": 0, "new_bonds_angstrom": {"O78–Si274": 1.95, "O101–Si274": 1.78, "O245–Si274": 1.68, "O255–Si274": 1.7, "O269–Si274": 1.73}, "broken_bonds_angstrom": {"Ga9–O104": 2.53, "Zn38–O269": 2.88}}, {"eV_higher": 0.21, "net_spin_moment_mu_B": 0, "new_bonds_angstrom": {"O78–Si274": 1.71, "O101–Al186": 1.9, "O245–Si274": 1.65, "O255–Si274": 1.63, "O269–Si274": 1.67}, "broken_bonds_angstrom": {"Ga9–O104": 2.48, "Zn38–O269": 3.07, "O101–Al149": 2.68}}, {"eV_higher": 0.25, "net_spin_moment_mu_B": 0, "new_bonds_angstrom": {"O78–Si274": 1.73, "O245–Si274": 1.65, "O255–Si274": 1.65, "O269–Si274": 1.67}, "broken_bonds_angstrom": {"Zn38–O269": 3.02}}, {"eV_higher": 0.38, "net_spin_moment_mu_B": 0, "new_bonds_angstrom": {"Zn34–O143": 2.08, "O101–Si274": 1.63, "O228–Si274": 1.69, "O245–Si274": 1.61, "O255–Si274": 1.63}, "broken_bonds_angstrom": {"Zn34–O222": 2.74, "O101–Al144": 2.58, "Al149–O257": 2.48}}]}}], "to_add_to_HSE06's_formation_energies_eV": {"with Al from amorphous Al₂O₃ that is in equilibrium with the element O": -7.49}, "charges_tried_and_not_held": {"HSE06": {"0": "an electron lay in the stack's own empty states, wholly or in part"}, "r²SCAN": {"0": "an electron lay in the stack's own empty states, wholly or in part"}}, "agreement_of_the_functionals": {"formation_energies_of_one_sign": "1 of 1"}, "run_times": ["r²SCAN relaxation in our DFT code (273 atoms): 41 s on 16 vCPUs (AMD EPYC).", "search of the defect's forms with the learned potential PET-MAD, 2 runs (273 atoms): 237 to 251 s each on 16 vCPUs (AMD EPYC, Intel Xeon).", "r²SCAN single point with a search for lower states in our DFT code (273 atoms): 156 s on 16 vCPUs (AMD EPYC).", "r²SCAN rough single points on the proposed forms in our DFT code, 4 runs (273 atoms): 132 to 168 s each on 16 vCPUs (AMD EPYC, AMD EPYC 9755, Intel Xeon 6975P-C).", "r²SCAN relaxation in our DFT code, 10 runs (273 atoms): 13 to 35 s each on one H100.", "relaxations with a learned potential, and not DFT, 2 runs (273 atoms): 5 to 18 s each on one shared H100.", "r²SCAN single point with a search for lower states in our DFT code (273 atoms): 13 s on one H100.", "HSE06 relaxation in our DFT code (273 atoms): 400 s on 16 vCPUs (AMD EPYC).", "HSE06 single point with a search for lower states in our DFT code (273 atoms): 607 s on 32 vCPUs (AMD EPYC).", "HSE06 relaxation in our DFT code, 4 runs (273 to 546 atoms): 20 to 46 s each on one H100.", "HSE06 single point with a search for lower states in our DFT code (273 atoms): 42 s on one H100.", "HISS single point with a search for lower states in our DFT code (273 atoms): 55 s on one H100.", "HISS single point with a search for lower states in our DFT code (273 atoms): 625 s on 32 vCPUs (AMD EPYC).", "TASK single point with a search for lower states in our DFT code (273 atoms): 13 s on one H100.", "TASK single point with a search for lower states in our DFT code (273 atoms): 135 s on 16 vCPUs (AMD EPYC).", "HSE06 relaxation in our DFT code (546 atoms): 30 s on one H200."]}